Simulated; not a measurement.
{"formula": "IrAl", "space_group": "Pm-3m", "property": "optical response and colour of a metal", "method": {"name": "r²SCAN", "program": "dft", "known_error": "In our tests on 21 metals, its reflectance near 633 nm missed the measured one by 4 percentage points in the median, but by 19 to 28 in copper, TiN and AuAl₂, and in an earlier test by 38 in VN."}, "notes": ["The spectrum is that of independent particles, without local fields or spin–orbit coupling. The free electrons' damping isn't calculated, but taken as 0.1 eV. The transitions between bands are smeared by 0.1 eV, and their lifetimes, which would smooth peaks and dips, are left out.", "A reflectance is a flat surface's at normal incidence, and the colour is that of its mirror reflection in daylight. They and ε are means over polarisations. The film is free-standing and has that mean ε, and the sunlight is AM1.5G. The sphere is far smaller than the wavelength, and a value for a range is a mean over photon energy.", "The lowest plasmon is taken as the first energy at which ε₁ rises through zero with an ε₂ under 2, or under 5 if that zero is sharp. The strongest peak of energy loss can lie far higher. Over 8 eV ε₁ often grazes zero, so the plasmon can be many eV wide, and another zero could have counted. Its energy hasn't been tested against measurement."], "structure": {"cell": {"a": 2.993}, "sites": [["Ir", "1a", 0, 0, 0], ["Al", "1b", 0.5, 0.5, 0.5]], "relaxed_in": "r²SCAN", "starting_structure": "a calculated one from the Materials Project"}, "values": {"unscreened_plasma_energy_of_free_electrons_eV": 4.35, "lowest_plasmon_eV": 21.41, "interband_onset_eV": null, "reflectance_percent": {"450 nm": 41, "550 nm": 43, "633 nm": 46, "650 nm": 47}, "permittivity_at_633_nm": {"ε1": 1.8, "ε2": 15}, "interband_ε2": {"0.5 eV": 17, "0.75 eV": 29, "1 eV": 29, "1.25 eV": 24, "1.5 eV": 20, "2 eV": 14, "3 eV": 11, "5 eV": 8.4}, "colour_CIELAB": {"L*": 72, "a*": 3, "b*": 4, "C*": 5}, "sunlight_absorbed_by_an_opaque_piece_percent": 49, "daylight_through_a_10_nm_film_percent": 34, "absorption_of_a_small_sphere_in_water_um2_per_um3": {"400 to 700 nm": 16, "700 to 1350 nm": 6.3}, "mean_interband_ε2_from_800_to_2500_nm": 25}, "ground_state": {"method": "r²SCAN", "program": "dft", "energy_above_hull_meV_per_atom": 0, "magnetic_order": "none"}, "notes_on_the_results": {"notes": ["The mean ε₁ first rises through zero at 0.83 eV, but with an ε₂ of 33 that is too damped to count as a plasmon. The lowest zero that is sharp, or has little loss, is the plasmon at 21.41 eV.", "Up to 8 eV, the mean ε₂ of the transitions between bands has local peaks of 30 at 0.9 eV and 11 at 7.6 eV. It is already over 1 at 0.3 eV, the lowest energy that is looked at, so no onset is given. A clear window, in which it stays under 1 just above the plasmon, is looked for only where the plasmon lies under 5 eV.", "The absorption of a small sphere of it in water has no strong, clear peak between 0.5 and 5 eV, but rises to 53 μm² per μm³ by 5 eV. The sphere's plasmon needs ε₁ near −3.5 and a small ε₂."]}, "run_times": {"this_property": ["r²SCAN single point with independent-particle optics (2 atoms, 2,000 k-points, 15 empty bands): 9 s on 4 vCPUs (AMD EPYC)."]}}